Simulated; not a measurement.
{"formula": "TaSeCl", "space_group": "P2_1/m", "property": "band gap", "method": {"name": "HSE06, without phonons or spin–orbit coupling, but for the values that name the coupling", "program": "dft", "known_error": "We have no test on such crystals, and in our tests on other compounds of early transition metals HSE06 was usually wider than the measured gap, mostly an edge of absorption, by 0.4 to 1.0 eV."}, "notes": ["HSE06's band edges were sought on its k-mesh, at points where the ground state's bands lie at or near their edges, and where its own levels pointed to a narrower gap. So a place that symmetry doesn't fix is usually taken from those bands, and is only rough.", "The change that spin–orbit coupling makes to the gap is from HSE06 made self-consistent with it.", "Coordinates of k are in the reciprocal axes of the conventional cell."], "caution": "The crystal's structure or ground state is in some doubt; see the notes after the results.", "structure": {"cell": {"a": 6.072, "b": 3.303, "c": 7.302, "beta": 112.71}, "sites": [["Ta", "2e", 0.1846, 0.25, 0.4916], ["Se", "2e", 0.0516, 0.25, 0.7847], ["Cl", "2e", 0.4888, 0.25, 0.3037]], "relaxed_in": "r²SCAN+rVV10", "starting_structure": "a calculated one from the Alexandria database"}, "values": {"band_gap_eV": 0.23, "gap_type": "indirect", "valence_top_at": "near k = (0, 0.12, 0.5)", "conduction_bottom_at": "near k = (0.5, 0.16, −0.49)", "least_direct_gap_eV": 0.39, "least_direct_gap_at": "near k = (0.5, 0.16, −0.49)", "band_gap_with_spin_orbit_eV": 0.19, "least_direct_gap_with_spin_orbit_eV": 0.32}, "ground_state": {"method": "r²SCAN+rVV10", "program": "dft", "energy_above_hull_meV_per_atom": 32, "band_gap_eV": 0.0, "band_gap_with_spin_orbit_eV": 0.0, "magnetic_order": "none"}, "notes_on_the_results": {"notes": ["The remaining notes are on the crystal's structure and ground state.", "The ground state's bands, in r²SCAN+rVV10, touch or overlap only slightly, and that functional can close a real gap."]}, "run_times": {"this_property": ["HSE06 single point with band energies, 4 runs (6 atoms, 120 k-points): from 16 s (bands at 15 k-points) to 32 s (bands at 14 k-points) on 16 vCPUs (Intel Xeon), summing to 95 s.", "HSE06 single point (6 atoms, 120 k-points): 13 s on 16 vCPUs (Intel Xeon).", "HSE06+SOC single point with band energies, 3 runs (6 atoms, 120 k-points): from 2.0 min (bands at 14 k-points) to 3.3 min (bands at 3 k-points) on 16 vCPUs, summing to 7.5 min.", "Together these used 2.5 vCPU-hours."]}}